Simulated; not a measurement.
{"formula": "CmZn3As3", "space_group": "R-3", "property": "band gap", "method": {"name": "HSE06, without phonons or spin–orbit coupling, but for the values that name the coupling", "program": "dft", "known_error": "We have no test on such magnets, and in our tests on four magnetic dioxides of actinides HSE06 missed the measured gap by 0.3 eV on average."}, "notes": ["Whether the gap is direct is judged in the zone of the magnetic cell, which is twice as large as the crystal's primitive cell and folds its bands.", "That is with the moments along c, and is only an estimate, since a magnet's band edges may be other states in the two methods.", "The remaining notes are on the crystal's structure and ground state.", "Nearly all the compounds of Cm from which the hull is built are copies of like elements' compounds, so a missing competing phase is likelier than usual.", "r²SCAN can choose the wrong magnetic order, or give one to a crystal that really has none."], "caution": "The crystal's structure or ground state is in some doubt; see the notes after the results.", "values": {"band_gap_eV": 1.02, "gap_type": "indirect", "least_direct_gap_eV": 1.07, "band_gap_with_spin_orbit_eV": 0.87}, "structure": {"cell": {"a": 7.144, "c": 20.638}, "sites": [["Cm", "6c", 0, 0, 0.1663], ["Zn", "18f", -0.0032, 0.3324, 0.2892], ["As", "18f", -0.0027, 0.3319, 0.7486]], "relaxed_in": "r²SCAN", "starting_structure": "a guess, made by putting other elements into another crystal's structure, with its cell estimated from like compounds, by learned potentials and a fit to DFT's volumes"}, "ground_state": {"method": "r²SCAN", "program": "dft", "energy_above_hull_meV_per_atom": 0, "band_gap_eV": 0.82, "band_gap_with_spin_orbit_eV": 0.66, "magnetic_order": "antiferromagnetic"}, "notes_on_the_results": {"notes": ["The gap with spin–orbit coupling is HSE06's, less the 0.15 eV that the coupling takes from the gap in r²SCAN on this structure.", "The remaining notes are on the crystal's structure and ground state.", "The ground state's band edges weren't searched for again with spin–orbit coupling, so its gap with that may be too wide."]}, "run_times": {"this_property": ["HSE06 single point with band energies, 2 runs (28 atoms, 12 k-points, bands at 7 k-points, spin-polarised): 15 to 17 min each on 32 vCPUs (Intel Xeon).", "PBEsol+U single point, 2 runs (28 atoms, 6 k-points, spin-polarised): 46 to 51 s each on 4 vCPUs (Intel Xeon).", "PBEsol+U search for the lowest filling of the orbitals (28 atoms, 6 k-points, spin-polarised, light settings): 45 s on 4 vCPUs (Intel Xeon).", "Together these used 17 vCPU-hours."]}}